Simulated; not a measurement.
{"step": "Al(C2H5)(hfac)* → Al(C2H5)* + hfac*", "abbreviations": {"hfac": "hexafluoroacetylacetonate, C5HO2F6"}, "face": "θ-CuAl₂(001)", "about": "Part of a network of reactions for the thermal atomic layer deposition of CuAl2 on itself. The slab was cut from the crystal at rev-vdW-DF2's lattice (a = 6.044, c = 4.870 Å), and is 7.1 Å thick, with its lowest 55% of atoms held and Al outermost. In rev-vdW-DF2 it had the lowest surface energy of 29 endings of 9 low-index faces that aren't polar, each in its smallest cell, at chemical potentials midway between those of the film's equilibria with its two neighbouring solids. In rev-vdW-DF2's tests of this slab with Cl, CO and an adatom, a finer k-mesh than the energies' moved an energy of adsorption by up to 0.07 eV (5.8%), a wider cell (where the site was the same) by 0.02 eV (1.8%), and more held layers by 0.10 eV (8.0%), where the percentages are of those energies' mean size. The film is taken to be this form of the crystal, though it may grow in another, or be amorphous.", "method": "Plane-wave PAW DFT in our DFT code. rev-vdW-DF2 made the structures and vibrations, from starts that learned potentials proposed, and r²SCAN+rVV10, optB88-vdW and RPBE are single points on those structures. optB88-vdW is close kin to rev-vdW-DF2, so their agreement shows little, and RPBE has no dispersion, so it binds large fragments too weakly. A star marks what is adsorbed. Each fragment is alone in its cell on a clean face, where a film that grows is crowded and rough. Energies are electronic, with no zero-point energy unless they say so. The slab is Al80Cu30, with its lowest 60 atoms held, in a cell of 1.83 nm² by 27.5 Å, with a dipole correction. Its k-mesh is 2×2 shifted for structures and 3×3 for energies, which are extrapolated from a Gaussian smearing of 0.2 eV. Each energy had a search for lower electronic states. rev-vdW-DF2's also tested for a magnet, and the other methods have spin only where it found one. Wavenumbers are with the slab held still, so by the reduced mass the stretch of a bond to one of its atoms is too low, by up to about half where that atom is much the lighter. Reactants and products are each at their lowest found, and apart, from runs that aren't among those timed here. Atoms count as bonded within 1.22 times the sum of their covalent radii plus 0.1 Å, and hollows of different stacking aren't told apart.", "search": "The learned potential PET-MAD began 32 scans, and refined the lowest, which it also tried at 24 other places. Another learned potential climbed from 32 copies of the lowest tops. DFT tried 3 of the lowest paths, and a lower one may exist. Moves between sites and conformers are taken to be faster than the step. One calculator jumped between all these structures, which is the likely cause of any warning on its trajectory's energy.", "known_errors": ["Against 15 barriers of small molecules on Ru, Rh, Ir and NiAl, derived from measurements (three are those of functionals that match molecular beams, one of them RPBE), the mean absolute error was 0.41 eV (46% of the mean size) in rev-vdW-DF2, 0.50 (55%) in r²SCAN+rVV10, 0.35 (39%) in optB88-vdW and 0.16 (18%) in RPBE. On average rev-vdW-DF2 put the 7 from the gas 0.56 eV (77%) too low, the 5 splittings on the surface 0.29 eV (31%) too low and the 3 recombinations 0.28 eV (22%) too high. In rev-vdW-DF2, 29 differences between them of over 0.2 eV (0.87 on average) were 58% off, and 86% had the right sign. So rev-vdW-DF2 missed our pass mark (0.2 eV and 25%, with differences under 50% off and 85% right in sign). RPBE met it. Trends between faces are barely tested. No measured case had a halogen, a precursor or a large ligand, or was on Mo or a silicide.", "In all 26 whole reactions that were checked against tabulated enthalpies (of metal halides, carbonyls and RuO₄), all four methods put the way from the gaseous precursor to the film too far uphill, by a mean 1.6 to 1.9 eV a molecule (47% to 57% of the mean size). Their spread doesn't show this error, and how it's shared among the steps is unknown.", "A random 162 steps were searched again on PET-MAD alone, about three times as hard and from another seed. In rev-vdW-DF2 its top was over 0.1 eV lower (about 14% of a typical barrier) in 24, and that much higher in 11. Only 10 of the lower ones were converged saddles that lead to the products, and those were at most 0.5 eV lower.", "As a test of the program alone, VASP made r²SCAN+rVV10 single points on the same structures for 1099 steps of smaller fragments without spin. Its barriers differed from our DFT code's by a mean 0.004 eV (0.6% of their mean size), and by at most 0.03."], "outcome": "In DFT a rough band between a minimum of the reactants and one of the products showed no saddle above both, so the top is the highest minimum on it.", "top_above_the_reactants_eV": {"rev-vdW-DF2": 1.25, "r²SCAN+rVV10": 1.21, "optB88-vdW": 1.25, "RPBE": 1.15, "range": "0.10 eV, 8% of their mean size (0.04 eV without RPBE)"}, "reaction_energy_eV": {"rev-vdW-DF2": 0.39, "r²SCAN+rVV10": 0.5, "optB88-vdW": 0.39, "RPBE": 0.43, "range": "0.11 eV, 26% of their mean size (0.11 eV without RPBE)", "signs": "agree"}, "rates": {"about": "By transition-state theory, at kT/h over the highest in free energy of the top and the two sides, with no tunnelling, diffusion or count of equivalent paths. Where two fragments meet, a constant is per site, and is to be multiplied by both coverages. The adsorbate's atoms vibrate harmonically on a rigid slab, with imaginary modes and those under 50 cm⁻¹ raised to that, which understates the entropy of what is loosely bound.", "°C": [200, 300, 400], "forward": {"rev-vdW-DF2_zero_point_change_to_the_top_eV": -0.04, "rev-vdW-DF2_prefactor_over_the_top_at_300_°C_per_s": "9.5e+13", "log10_rate_constant_per_s": {"rev-vdW-DF2": [1.0, 3.3, 5.0], "r²SCAN+rVV10": [1.3, 3.6, 5.3], "optB88-vdW": [0.9, 3.3, 5.0], "RPBE": [2.0, 4.2, 5.8], "range": [1.1, 0.9, 0.8], "range_without_RPBE": [0.4, 0.3, 0.3]}}, "backward": {"rev-vdW-DF2_zero_point_change_to_the_top_eV": 0.03, "rev-vdW-DF2_prefactor_over_the_top_at_300_°C_per_s": "7.7e+13", "log10_rate_constant_per_s": {"rev-vdW-DF2": [4.2, 6.0, 7.3], "r²SCAN+rVV10": [5.8, 7.3, 8.4], "optB88-vdW": [4.2, 6.0, 7.2], "RPBE": [5.7, 7.3, 8.3], "range": [1.6, 1.3, 1.2], "range_without_RPBE": [1.6, 1.3, 1.2]}}}, "in_rev-vdW-DF2": {"apart": {"Al(C2H5)(hfac)*": "Al to 3 Al; O to 1 Al (×2); C to 1 Al", "Al(C2H5)*": "Al to 4 Al and 1 Cu", "hfac*": "O to 2 Al (×2); C to 1 Al (×2); C to 2 Al"}, "along_the_path": {"before": {"eV_against_the_top_on_the_structures_mesh": -1.06, "parting_Al1–O9_Å": 1.88, "bonded": "Al to 3 Al and 1 Cu; O to 1 Al (×2); C to 1 Al"}, "top": {"eV_against_the_top_on_the_structures_mesh": 0.0, "parting_Al1–O9_Å": 3.56, "bonded": "Al to 3 Al; O to 1 Al (×2); C to 1 Al; F to 1 Al"}, "after": {"eV_against_the_top_on_the_structures_mesh": 0.0, "parting_Al1–O9_Å": 3.56, "bonded": "Al to 3 Al; O to 1 Al (×2); C to 1 Al; F to 1 Al"}}, "at_the_top": {"bonds_to_the_slab_Å": {"Al1–Al(s)": [2.55, 2.56, 2.88], "O9–Al(s)": [1.77], "C13–Al(s)": [2.08], "O14–Al(s)": [1.75], "F18–Al(s)": [2.23]}, "own_bonds_Å": {"Al1–C2": 1.98, "C2–C5": 1.53, "O9–C10": 1.33, "C10–C11": 1.35, "C11–C13": 1.49, "C13–O14": 1.42, "C13–C15": 1.52, "C15–F16": 1.35, "C15–F17": 1.35, "C15–F18": 1.42, "C10–C19": 1.51, "C19–F20": 1.38, "C19–F21": 1.36, "C19–F22": 1.35}, "bader_charge_e": "not given, as its basins were doubtful", "work_function_eV": {"clean": 4.06, "with_it": 4.52}, "largest_move_of_a_slab_atom_Å": 0.65, "wavenumbers_cm-1": "30 33 39 45 49 57 65 73 80 98 104 135 148 166 190 205 221 226 258 259 279 297 321 342 364 472 477 491 501 541 572 589 602 611 663 678 726 773 818 885 898 905 929 977 984 1008 1061 1101 1116 1136 1145 1183 1210 1252 1348 1364 1389 1446 1452 1633 2918 2923 2971 2984 3009 3103", "structure_Å": "Al1 0.00 0.00 1.76; C2 -0.52 0.16 3.67; H3 0.12 -0.55 4.22; H4 -1.55 -0.20 3.76; C5 -0.38 1.59 4.22; H6 0.66 1.96 4.15; H7 -1.02 2.29 3.68; H8 -0.66 1.63 5.28; O9 -3.37 1.11 2.01; C10 -4.03 1.91 2.85; C11 -3.97 3.25 2.91; H12 -4.60 3.76 3.64; C13 -3.12 4.13 2.04; O14 -1.90 3.54 1.61; C15 -2.79 5.36 2.85; F16 -2.13 5.11 4.00; F17 -3.87 6.11 3.15; F18 -1.90 6.23 2.16; C19 -4.92 1.13 3.79; F20 -5.89 0.44 3.09; F21 -4.23 0.20 4.49; F22 -5.58 1.90 4.69; Al(s) 1.37 1.34 0.08; Al(s) -1.36 -1.28 0.00; Al(s) 1.39 -1.86 0.04; Al(s) -3.34 1.00 0.24; Al(s) -4.23 4.44 0.30; Al(s) -1.13 3.40 0.05; Al(s) -1.53 6.65 0.00"}}, "notes": ["Whatever has over nine atoms other than H is in a wider cell than the rest. Each energy is taken against its own cell's clean slab.", "Another path has a saddle in rev-vdW-DF2, at +0.06 eV from this top."], "notes_on_the_results": {"doubts": ["hfac* moves an atom of the slab by 0.89 Å, so it doesn't simply lie on the face as that was cut."]}, "run_times": ["a search for a fragment's poses with the learned potential PET-MAD (132 atoms): 1,641 s on 16 vCPUs (AMD EPYC).", "a search for a step's saddles with the learned potential PET-MAD (132 atoms): 2,859 s on 16 vCPUs (AMD EPYC).", "rev-vdW-DF2 search for a saddle and its ends in our DFT code, with the learned potential PET-MAD choosing the steps, 2 runs (132 atoms): 1,176 to 4,116 s each on 16 vCPUs (AMD EPYC).", "rev-vdW-DF2 relaxation of a slab in our DFT code (110 atoms): 31 s on 16 vCPUs (AMD EPYC).", "rev-vdW-DF2 single point on a slab in our DFT code, with a search for lower electronic states, 3 runs (110 to 132 atoms): 26 to 357 s each on 16 vCPUs (AMD EPYC).", "r²SCAN+rVV10 single point on a slab in our DFT code, with a search for lower electronic states, 2 runs (110 to 132 atoms): 165 to 386 s each on 16 vCPUs (AMD EPYC).", "optB88-vdW single point on a slab in our DFT code, with a search for lower electronic states, 2 runs (110 to 132 atoms): 61 to 137 s each on 16 vCPUs (AMD EPYC, Intel Xeon).", "RPBE single point on a slab in our DFT code, with a search for lower electronic states, 2 runs (110 to 132 atoms): 47 to 114 s each on 16 vCPUs (AMD EPYC).", "searches for saddles and their ends with a learned potential, and not DFT (132 atoms): 37 s on one shared H100.", "rev-vdW-DF2 force constants of an adsorbate by finite differences in our DFT code, 4 runs (132 atoms): 1,108 to 1,576 s each on 16 vCPUs (AMD EPYC)."]}